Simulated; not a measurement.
{"formula": "MgMn2Pd3", "space_group": "P2/m", "property": "magnetocrystalline anisotropy and orbital moments", "method": {"name": "r²SCAN with spin–orbit coupling, in the projected form, by second variation, summed by tetrahedra", "program": "dft", "known_error": "On 20 ferromagnetic metals in our tests, given their measured structures and orders, it had the measured easy direction for 16 and the anisotropy constant within a factor of two for 10, but another order can reverse its sign. r²SCAN has no unique form for spins that can tilt. On 60 random magnets with small cells, in the DFT code but with smearing, older PAW data and coarser k-meshes, the spin–orbit part in its multicollinear form, which we trust less, differed from the projected form's by a median of 21%, and had the other sign for 6. In the projected form, second variation came within 10% of self-consistent runs for 56 of the 58 of those that had both."}, "notes": ["The remaining notes are on the crystal's structure and ground state.", "r²SCAN can give a metal moments that are too large, or that the real one lacks, and can choose the wrong order.", "r²SCAN's large moments on Mn made several metals' volumes over 5% too large in our tests."], "values": {"anisotropy_constant_MJ_per_m3": 0.077, "anisotropy_energy_meV_per_magnetic_atom": 0.022, "easy_axis": "[3 0 −2]", "hard_axis": "[302]", "direction_is_clear_of_the_k_point_error": true, "orbital_moments_μB": {"spins along [3 0 −2]": {"Mn": 0.009}, "spins along b": {"Mn": 0.01}}}, "structure": {"cell": {"a": 4.578, "b": 2.919, "c": 6.846, "beta": 99.19}, "sites": [["Mg", "1a", 0, 0, 0], ["Mn", "2m", 0.3485, 0, 0.6637], ["Pd", "1e", 0.5, 0.5, 0], ["Pd", "2n", 0.1536, 0.5, 0.3357]], "relaxed_in": "r²SCAN", "starting_structure": "a calculated one from the Alexandria database"}, "ground_state": {"method": "r²SCAN", "program": "dft", "energy_above_hull_meV_per_atom": 20, "magnetic_order": "antiferromagnetic"}, "notes_on_the_results": {"notes": ["In the calculated order, spins are opposed in all of the Mn–Mn pairs at 2.82 Å and in all at 2.92 Å. The real crystal's pattern can be another.", "Spin–orbit coupling is added to the collinear state by second variation. In r²SCAN the spin moments within atomic spheres are Mn ±4.15 μB.", "The easiest direction is [3 0 −2]. Spins along b cost 0.0216 meV per magnetic atom more, and along [302], the hardest, 0.0740. The barrier between the first two is K = 0.077 MJ/m³, to within about 0.026 from the k-points and how they are summed.", "In meV per magnetic atom, the energy along b less that along [3 0 −2] is made of −0.022 from spin–orbit coupling in second variation with smearing, +0.000 from removing the smearing and +0.043 from the dipolar fields between the atoms (without a sample's shape). Half the change in each element's spin–orbit energy is Mg +0.000, Mn −0.004, Pd −0.016. That splits what two elements cause together equally between them, and would add up to the first part if second order were exact.", "Orbital moments are means over a site's atoms, projected on orthogonalised (Löwdin) atomic orbitals, in second variation, and positive where parallel to the atom's spin.", "The dipolar part is summed over the spin density of the run without spin–orbit coupling. It leaves out each atom's field on itself, taking an atom to be all the points that lie nearest to it.", "In its projected form, r²SCAN sees the spin density only along the direction that is being tested, so a tilt of the spins away from that direction has no exchange field.", "The finest k-mesh has 1,920 points. The directions' energies are summed on it by tetrahedra, which have no smearing but converge more slowly with the k-mesh. The density, the spin and orbital moments and the elements' shares have a Gaussian smearing of 0.1 eV. The PAW data and the cutoff, of 528 eV, are the defaults of the DFT code.", "The anisotropy is for 0 K, and includes the dipolar energy. We haven't tested the orbital moments against measurements. The anisotropy belongs to the distorted crystal, and can be quite different in space group Cmmm, with which the relaxation began.", "The remaining notes are on the crystal's structure and ground state.", "The crystal's relaxation began in space group Cmmm with 6 atoms in the primitive cell, and didn't keep that symmetry."]}, "run_times": {"this_property": ["r²SCAN single point (12 atoms, 240 k-points, spin-polarised): 24 s on 8 vCPUs (Intel Xeon).", "NumPy and SciPy, dipolar sum over the spin density: 5 s on 8 vCPUs (Intel Xeon).", "r²SCAN single point with force-theorem magnetic anisotropy, continued from the converged state (12 atoms, 240 k-points, 1,920-point k-mesh for the non-self-consistent bands, spin-polarised): 4.2 min on 8 vCPUs (Intel Xeon).", "Together these used 37 vCPU-minutes."]}}